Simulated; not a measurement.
{"formula": "SrAg2GeS4", "space_group": "I222", "property": "Raman spectrum", "method": {"name": "harmonic modes at Γ, from force constants, Born charges and Raman tensors by perturbation theory in r²SCAN, with Placzek's formula for a powder's areas at 532 nm and 300 K, off resonance", "program": "The DFT code, with our own scripts for the modes, their symmetries and their areas", "known_error": "In our tests on 40 insulators, half of 110 measured Raman lines were met within 1.4%, and nine in ten within 7%; the line of largest area was the one that is measured strongest in 8 of 10 crystals (whose spectra we took from memory), and no efficiency was set against a measured one."}, "notes": ["Strongest means of largest area. Widths aren't calculated, and a narrow line may stand taller.", "Only a few kinds of bond are examined in naming a mode's motion, so it may also stretch others.", "Stability away from Γ wasn't calculated.", "The remaining notes are on the crystal's structure and ground state.", "r²SCAN puts Cu's and Ag's filled d levels too high, so such a compound's gap is typically 0.6 to 1.1 eV too narrow, and can close."], "caution": "Some of these results are doubtful; see the notes after them.", "structure": {"cell": {"a": 6.799, "b": 6.93, "c": 7.682}, "sites": [["Ag", "4i", 0, 0, 0.3013], ["Sr", "2b", 0.5, 0, 0], ["Ge", "2d", 0, 0.5, 0], ["S", "8k", 0.189, 0.3126, 0.8355]], "relaxed_in": "r²SCAN", "starting_structure": "a calculated one, made by putting other elements into a structure from the Materials Project or the Crystallography Open Database and relaxing it with the learned potential PET-OMat"}, "values": {"lines_allowed_by_symmetry": 21, "strongest_line_cm-1": 358, "strongest_line_percent_of_area": 49, "strongest_line_efficiency_1e-9_per_cm_per_sr": 2900, "total_efficiency_1e-9_per_cm_per_sr": 5900, "lines": [{"frequency_cm-1": 54, "symmetry": "B1", "area_percent_of_strongest": 4, "kinetic_energy_and_motion": "Ag 56%, Sr 22%, S 16%"}, {"frequency_cm-1": 55, "symmetry": "A", "area_percent_of_strongest": 20, "kinetic_energy_and_motion": "Ag 100%"}, {"frequency_cm-1": 56, "symmetry": "B3", "area_percent_of_strongest": 4, "kinetic_energy_and_motion": "Ag 51%, Sr 40%"}, {"frequency_cm-1": 56, "symmetry": "B2", "area_percent_of_strongest": 4, "kinetic_energy_and_motion": "Ag 46%, S 24%, Sr 23%"}, {"frequency_cm-1": 67, "symmetry": "B3", "area_percent_of_strongest": 12, "kinetic_energy_and_motion": "Ag 55%, Sr 30%"}, {"frequency_cm-1": 84, "symmetry": "B2", "area_percent_of_strongest": 1, "kinetic_energy_and_motion": "Sr 47%, Ag 19%, S 19%"}, {"frequency_cm-1": 96, "symmetry": "B2", "area_percent_of_strongest": "<1", "kinetic_energy_and_motion": "Ag 71%"}, {"frequency_cm-1": 118, "symmetry": "B3", "area_percent_of_strongest": "<1", "kinetic_energy_and_motion": "S 59%"}, {"frequency_cm-1": 122, "symmetry": "B1", "area_percent_of_strongest": "<1", "kinetic_energy_and_motion": "Sr 59%, S 20%, Ge 20%"}, {"frequency_cm-1": 157, "symmetry": "B2", "area_percent_of_strongest": "<1", "kinetic_energy_and_motion": "S 80%; turns GeS₄ groups"}, {"frequency_cm-1": 168, "symmetry": "B3", "area_percent_of_strongest": 1, "kinetic_energy_and_motion": "S 47%, Ge 30%, Ag 22%"}, {"frequency_cm-1": 174, "symmetry": "A", "area_percent_of_strongest": "<1", "kinetic_energy_and_motion": "S 100%; bends GeS₄ groups"}, {"frequency_cm-1": 206, "symmetry": "B1", "area_percent_of_strongest": 1, "kinetic_energy_and_motion": "S 70%, Ge 28%; bends GeS₄ groups"}, {"frequency_cm-1": 231, "symmetry": "A", "area_percent_of_strongest": 26, "kinetic_energy_and_motion": "S 100%; bends GeS₄ groups"}, {"frequency_cm-1": 237, "symmetry": "B1", "area_percent_of_strongest": 5, "kinetic_energy_and_motion": "S 97%; turns GeS₄ groups"}, {"frequency_cm-1": 261, "symmetry": "B3", "area_percent_of_strongest": 7, "kinetic_energy_and_motion": "S 79%; bends GeS₄ groups"}, {"frequency_cm-1": 264, "symmetry": "B2", "area_percent_of_strongest": 7, "kinetic_energy_and_motion": "S 71%, Ag 16%; bends GeS₄ groups"}, {"frequency_cm-1": 358, "symmetry": "A", "area_percent_of_strongest": 100, "kinetic_energy_and_motion": "S 100%; stretches Ge–S symmetrically"}, {"frequency_cm-1": 377, "symmetry": "B1", "area_percent_of_strongest": "<1", "kinetic_energy_and_motion": "S 71%, Ge 29%; stretches Ge–S antisymmetrically"}, {"frequency_cm-1": 388, "symmetry": "B3", "area_percent_of_strongest": 3, "kinetic_energy_and_motion": "S 72%, Ge 28%; stretches Ge–S antisymmetrically"}, {"frequency_cm-1": 389, "symmetry": "B2", "area_percent_of_strongest": 2, "kinetic_energy_and_motion": "S 71%, Ge 28%; stretches Ge–S antisymmetrically"}], "optical_modes_by_where_symmetry_allows_them": {"Raman": "4A", "Raman and infrared": "5B1 + 6B2 + 6B3"}, "mean_electronic_permittivity": 6.08}, "ground_state": {"method": "r²SCAN", "program": "dft", "energy_above_hull_meV_per_atom": 0, "magnetic_order": "none"}, "notes_on_the_results": {"notes": ["In the vibration at 358 cm⁻¹, with the largest move of an atom taken as 0.1 Å, the first-order changes of length include +0.10 Å for Ge–S (2.22 Å long), −0.04 to −0.03 Å for Ag–S (2.50 to 2.73 Å long, and changing most at 2.73) and −0.05 to 0.00 Å for Sr–S (3.16 to 3.28 Å long, and changing most at 3.28).", "With a least direct gap of only 1.01 eV in r²SCAN, the Raman strengths are rough, and in our test a gap of 1.2 eV gave ZnO the wrong strongest line. They grow fast as a gap narrows, so any error in the gap shows in them, and a laser of 2.33 eV that is near the real gap, or above it, gives other strengths, by resonance.", "Polar modes are given at their transverse frequencies, with only the Raman area that is scattered within about 15 cm⁻¹ of those. Their longitudinal and oblique waves scatter at other frequencies, up to 408 cm⁻¹, and are left out of the lines, the total and the shares."]}, "run_times": {"this_property": ["r²SCAN DFPT Γ-point phonons, permittivity and Born charges with their ground state (8 atoms, 5×5×5 k-mesh, further k-points of its own for the field's response): 39 s on 16 vCPUs (AMD EPYC).", "r²SCAN DFPT Raman tensors and χ⁽²⁾ with their ground state (8 atoms, 4×4×4 k-mesh, 8×8×8 k-mesh for the density and further k-points of its own for the field's response): 5.3 min on 16 vCPUs (AMD EPYC).", "Together these used 95 vCPU-minutes."]}}